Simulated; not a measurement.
{"formula": "Li4Np3TiS8", "space_group": "R-3m", "property": "relaxed structure and formation energy", "method": {"name": "r²SCAN", "program": "dft", "known_error": "On compounds of Pa to Cm in our tests, with or without rVV10, it missed over 50 measured formation enthalpies by 0.07 to 0.08 eV per atom and 147 volumes by 2.2% on average."}, "notes": ["A learned potential took the relaxation's first steps, and DFT finished it. No distortion of lower symmetry was looked for, except any that an order of spins or orbitals brings, so the crystal may be unstable against one.", "The values with spin–orbit coupling rest on a further run, with no atom moved and the spins started along c. All the others leave it out. With Pa to Cm we haven't tested the coupling's effect on the formation energy against measurement, and it can differ much between functionals and between programs.", "The hull is built from a list of measured and predicted phases of these elements, in the same method. Most of those were relaxed by a learned potential and then loosely by DFT, which in a few left the potential's cell as it was.", "In our tests the cohesive energies of 22 transition metals missed by 0.4 eV per atom on average, and a compound carries its elements' errors in proportion.", "In our tests the cohesive energies of Th to Cm missed by up to 1 eV per atom.", "A label such as Li1 counts that element's sites, in the structure's order.", "The formation energy is relative to bcc Li, α-Np, ω-Ti (lower in r²SCAN than its usual form) and orthorhombic S₈.", "Our list of phases has no other structure of this formula, so none was compared.", "A partly filled 5f shell has several states in r²SCAN, and a calculation can end in one that is up to 0.1 eV per atom above the lowest, with another gap and another ranking of the magnetic orders.", "The moments on neptunium are the spins alone, without the orbital moment, which opposes the spin and is usually as large or larger. The real moments on neptunium, and their order, may be quite different, or they may vanish.", "Neptunium has no stable isotope, so this crystal is radioactive.", "r²SCAN can give a metal moments that are too large, or that the real one lacks, and can choose the wrong order."], "caution": "Some of these results are doubtful; see the notes after them.", "structure": {"cell": {"a": 7.79, "c": 18.546}, "sites": [["Li", "3a", 0, 0, 0], ["Li", "9e", 0.5, 0, 0], ["Np", "9d", 0.5, 0, 0.5], ["Ti", "3b", 0, 0, 0.5], ["S", "6c", 0, 0, 0.2534], ["S", "18h", 0.1565, 0.8435, 0.5822]], "relaxed_in": "r²SCAN", "before_relaxation": {"source": "a calculated one from the Alexandria database", "left_out_as_compressed": true, "compared_with": "the relaxed cell, which is over 3% larger"}}, "values": {"formation_energy_eV_per_atom": -1.795, "energy_above_hull_meV_per_atom": 61, "cohesive_energy_eV_per_atom": 4.78, "band_gap_eV": 0.0, "states_at_fermi_level_per_eV_per_atom": 0.1, "unenhanced_sommerfeld_coefficient_mJ_per_K2_per_mol_of_atoms": 0.23, "density_g_per_cm3": 5.33, "volume_Å3_per_atom": 20.31, "magnetic_order": "ferromagnetic", "kind_of_order_is_decided_in_this_method": true, "net_moment_μB_per_formula_unit": 13.0, "formation_energy_with_spin_orbit_eV_per_atom": -1.765, "band_gap_with_spin_orbit_eV": 0.0, "states_at_fermi_level_with_spin_orbit_per_eV_per_atom": 0.19, "dimensions_of_bonding": 3, "is_polar": false, "nearest_neighbours_Å": {"Ti–S": 2.6, "Li–S": 2.69, "Np–S": 2.76}, "neighbours": {"Li1": "6 S at 2.85 Å [LiS₆ octahedron]", "Li2": "6 S at 2.69 Å [LiS₆ octahedron, angles 86 to 94°]", "Np": "6 S (2 at 2.76 and 4 at 2.78 Å) [NpS₆ octahedron, angles 84 to 96°]", "Ti": "6 S at 2.60 Å [TiS₆ octahedron]", "S1": "3 Li at 2.69 Å and 3 Np at 2.76 Å", "S2": "1 Ti at 2.60 Å, 3 Li (2 at 2.69 and 1 at 2.85 Å) and 2 Np at 2.78 Å"}, "shortest_distances_of_other_pairs_Å": {"Li–Np": 3.82, "Li–Ti": 3.82, "Li–Li": 3.9, "Np–Np": 3.9, "Np–Ti": 3.9}, "lowest_mixture_of_other_formulas": [{"formula": "Np2S3", "space_group": "Pnma", "share_of_atoms": 0.469, "formation_energy_eV_per_atom": -2.181, "structure_is_from": "the Materials Project"}, {"formula": "Li2S", "space_group": "Fm-3m", "share_of_atoms": 0.281, "formation_energy_eV_per_atom": -1.511, "structure_is_from": "the Materials Project"}, {"formula": "LiTiS2", "space_group": "P-3m1", "share_of_atoms": 0.25, "formation_energy_eV_per_atom": -1.633, "structure_is_from": "the Materials Project"}], "energy_above_that_mixture_meV_per_atom": 61}, "notes_on_the_results": {"notes": ["The states at the Fermi level are averaged over about 0.1 eV. Its bands overlap so little that this average may be what gives it most of them, so they and the Sommerfeld coefficient are only rough.", "Through its 6 S, Li1 shares edges with 6 Li and 6 Np, and corners with 6 Ti. Through its 6 S, Li2 shares edges with 6 Li, 4 Np and 2 Ti, and corners with 6 Np. Through its 6 S, Np shares edges with 6 Li, 4 Np and 2 Ti, and corners with 6 Li. Through its 6 S, Ti shares edges with 6 Li and 6 Np, and corners with 6 Li.", "A distortion to a lower symmetry shifts atoms by up to 0.03 Å, which is averaged out in the structure that is given. Before that averaging, Ti has 6 S (4 at 2.59 and 2 at 2.63 Å).", "It has no gap, as the valence and conduction bands overlap, by at least 0.09 eV. r²SCAN puts the filled 5f levels of neptunium too high and the empty ones too low, which can close a gap, and then makes its magnetic order unreliable.", "With spin–orbit coupling it has no gap, as the valence and conduction bands, of both spins together, overlap by at least 0.15 eV. Without it there is none, as they overlap by at least 0.09 eV. The two overlaps come from different k-points, so a change in them needn't all be the coupling's.", "Its bands, in r²SCAN, touch or overlap only slightly, and that functional can close a real gap."]}, "run_times": {"relaxation_and_ground_state": ["The learned potential PET-OMat, first guess at the structure, which DFT may not use (16 atoms): 9 s on 4 vCPUs (AMD EPYC).", "r²SCAN single point (16 atoms, 3×3×3 k-mesh, spin-polarised): 66 s on 4 vCPUs (Intel Xeon).", "r²SCAN single point, 17 runs (spin-polarised): from 28 s (16 atoms, 5×5×5 k-mesh, light settings) to 33 min (32 atoms, 392 k-points) on 16 vCPUs, summing to 1.9 h.", "r²SCAN single point, 4 runs (spin-polarised): from 11 min to 47 min (both of those: 32 atoms, 375 k-points) on 32 vCPUs, summing to 1.8 h.", "r²SCAN relaxation, 7 runs (spin-polarised): from 1.9 min (16 atoms, 5×5×5 k-mesh, 7 steps) to 3.6 h (32 atoms, 375 k-points, 11 steps) on 16 vCPUs (Intel Xeon), summing to 6.0 h.", "r²SCAN relaxation, 5 runs (32 atoms, spin-polarised): from 17 min (64 k-points, 7 steps) to 2.5 h (375 k-points, 6 steps) on 32 vCPUs, summing to 4.8 h.", "r²SCAN relaxation, with its SCF unconverged, 6 runs (spin-polarised): from 83 s (16 atoms, 5×5×5 k-mesh) to 69 min (32 atoms, 375 k-points) on 16 vCPUs (Intel Xeon), summing to 1.8 h.", "r²SCAN single point, with its SCF unconverged, 4 runs (spin-polarised): from 3.8 min (32 atoms, 64 k-points) to 63 min (32 atoms, 375 k-points) on 16 vCPUs, summing to 1.8 h.", "r²SCAN single point with band energies, with its SCF unconverged, 2 runs (16 atoms, 700 k-points, bands at 226 k-points, spin-polarised): 16 to 53 min each on 16 vCPUs.", "r²SCAN single point with band energies, 6 runs (16 atoms, 700 k-points, spin-polarised): from 12 min (bands at 226 k-points) to 16 min (bands at 16 k-points) on 32 vCPUs, summing to 87 min.", "r²SCAN single point with density of states (16 atoms, 60 k-points, 480-point k-mesh for the density of states, spin-polarised): 4.2 min on 16 vCPUs (AMD EPYC).", "r²SCAN+SOC single point with density of states (16 atoms, 60 k-points, 480-point k-mesh for the density of states): 26 min on 16 vCPUs (Intel Xeon).", "r²SCAN+SOC single point with band energies (16 atoms, 60 k-points, bands at 19 k-points): 22 min on 16 vCPUs (Intel Xeon).", "Together these used 472 vCPU-hours."]}}